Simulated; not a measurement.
{"formula": "C8H8CuN2O6", "space_group": "P2_1/c", "property": "Bader charges", "method": {"name": "r²SCAN+rVV10, with Bader's analysis of the density", "program": "our DFT code", "known_error": "In our tests on over 100 crystals, our DFT code's and VASP's mean charges of an element differed by 0.01 e in the median, and by about 0.3 e at most, in perchlorates, where our DFT code's match a calculation with all the electrons."}, "notes": ["Sites are numbered by element in the order of the structure's list, and are given only where an element's atoms differ by 0.05 e or more.", "A Bader charge is not an oxidation state: in a salt it's usually smaller, and in an alloy it also counts how the atoms share the space.", "Our own script averages the atoms' charges, and gives any maximum of the density on a bond between two like atoms of a non-metal or metalloid to those atoms.", "The remaining notes are on the crystal's structure and ground state.", "r²SCAN binds monovalent Cu in oxides too weakly against divalent Cu and the metal, by about 0.1 eV for each Cu atom in our test against measurement. So it makes Cu₂O unstable against CuO and Cu, though the real one is stable.", "Without a U, the gap in r²SCAN+rVV10 of a compound with moments on an open d shell can be several times too narrow.", "r²SCAN+rVV10 can choose the wrong magnetic order, or give one to a crystal that really has none."], "caution": "The crystal's structure or ground state is in some doubt; see the notes after the results.", "structure": {"cell": {"a": 6.267, "b": 8.281, "c": 9.8, "beta": 106.36}, "sites": [["N", "4e", 0.3009, 0.1402, 0.9266], ["H", "4e", 0.1201, 0.6412, 0.176], ["H", "4e", 0.1734, 0.6014, 0.7582], ["H", "4e", 0.4856, 0.5428, 0.1532], ["H", "4e", 0.5214, 0.673, 0.301], ["Cu", "2a", 0, 0, 0], ["C", "4e", 0.1396, 0.6969, 0.9669], ["C", "4e", 0.2215, 0.7179, 0.1279], ["C", "4e", 0.3966, 0.2285, 0.8742], ["C", "4e", 0.466, 0.6671, 0.1848], ["O", "4e", 0.0298, 0.6881, 0.3939], ["O", "4e", 0.1977, 0.6168, 0.6602], ["O", "4e", 0.1873, 0.5698, 0.9139]], "relaxed_in": "r²SCAN+rVV10", "starting_structure": "a measured one from the Crystallography Open Database"}, "values": {"mean_charges_e": {"N": -1.33, "H": 0.26, "Cu": 1.29, "C": 0.83, "O": -1.22}, "charges_of_unlike_sites_e": {"H1": 0.13, "H2": 0.66, "H3": 0.13, "H4": 0.12, "C1": 1.73, "C2": 0.5, "C3": 0.98, "C4": 0.1, "O1": -1.21, "O2": -1.19, "O3": -1.26}, "mean_basin_volumes_Å3": {"N": 21.3, "H": 4.7, "Cu": 9.5, "C": 7.4, "O": 15.3}}, "ground_state": {"method": "r²SCAN+rVV10", "program": "our DFT code", "energy_above_hull_meV_per_atom": 252, "magnetic_order": "ferromagnetic", "kind_of_order_is_decided_in_this_method": false}, "notes_on_the_results": {"notes": ["The remaining notes are on the crystal's structure and ground state.", "Its volume ends 7% smaller than in the measured structure from which it began. The calculation leaves out thermal and zero-point expansion.", "The magnetic order is undecided, since the lowest states are too close to rank with confidence."]}, "run_times": {"this_property": ["Our DFT code, r²SCAN+rVV10 single point with Bader charges (50 atoms, 72 k-points, spin-polarised): 77 s on 16 vCPUs (AMD EPYC)."]}}